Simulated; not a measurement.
{"formula": "Y2Ni15Ru2", "space_group": "R-3m", "property": "Mössbauer parameters", "of": {"nucleus": "99Ru"}, "method": {"name": "r²SCAN", "program": "dft", "known_error": "In our tests its isomer shifts missed 11 measured ones by 0.06 mm/s on average, of a range of 1.9."}, "notes": ["The parameters are for atoms at rest. Velocities are for the γ ray of 89.4 keV. The coupling is eQVzz, for the excited level's tabulated quadrupole moment Q of +231 mb (Stone, IAEA, INDC(NDS)-0833, 2021).", "The hyperfine field rests on the calculated magnetic order, leaves out its orbital and dipolar parts, which can be as large, and isn't given as a value. In our tests on two oxides, with parallel spins, it was 0.9 and 2.9 times the measured one.", "The isomer shift is against Ru metal, from the density at the nucleus by a straight line that is fitted to the measured shifts of 11 sites. Four of those are complex ions, which we calculated in salts of our own choice. We haven't compared this nucleus's calculated couplings with measured ones.", "The gradients are those of the magnetic state, whose order, uneven filling of the orbitals or slight distortion can give a site a gradient or an asymmetry that the structure's symmetry forbids.", "The remaining notes are on the crystal's structure and ground state.", "r²SCAN can give a metal moments that are too large, or that the real one lacks, and can choose the wrong order."], "caution": "The crystal's structure or ground state is in some doubt; see the notes after the results.", "values": {"sites": {"Ru": {"isomer_shift_mm_per_s": -0.06, "quadrupole_coupling_mm_per_s": 0.55, "Vzz_1e21_V_per_m2": 7.15, "asymmetry": 0, "Vzz_axis": "along c (towards a neighbouring Ru)", "contact_hyperfine_field_T": null}}}, "structure": {"cell": {"a": 8.276, "c": 12.114}, "sites": [["Y", "6c", 0, 0, 0.3438], ["Ni", "9d", 0.5, 0, 0.5], ["Ni", "18f", 0.298, 0, 0], ["Ni", "18h", 0.1663, 0.8337, 0.4899], ["Ru", "6c", 0, 0, 0.0985]], "relaxed_in": "r²SCAN", "starting_structure": "a calculated one from the Alexandria database"}, "ground_state": {"method": "r²SCAN", "program": "dft", "energy_above_hull_meV_per_atom": 33, "magnetic_order": "ferromagnetic"}, "notes_on_the_results": {"notes": ["At Ru the calculation gives a contact hyperfine field of −32.4 T, counted as positive along the crystal's net spin moment.", "By Löwdin's projections, Ru's d orbitals hold 7.43 electrons, and dxy + dx²−y² − (dxz + dyz)/2 − dz² is +0.05, with z along the axis of Vzz. These counts move charge from anions to cations, so they compare only between sites with like neighbours, and to about 0.03 electron. A positive imbalance makes Vzz more positive, but uneven p orbitals, which aren't counted, often outweigh it.", "The remaining notes are on the crystal's structure and ground state.", "The ground state leaves out spin–orbit coupling, which is strong on Ru, and can change or remove the moments, and with them the order and any gap."]}, "run_times": {"this_property": ["r²SCAN single point with electric field gradients, 2 runs (19 atoms, spin-polarised): 93 s (400 k-points) and 2.2 min (864 k-points) on 16 vCPUs (Intel Xeon).", "r²SCAN single point (19 atoms, 400 k-points, spin-polarised): 2.0 min on 16 vCPUs (Intel Xeon).", "Together these used 91 vCPU-minutes."]}}